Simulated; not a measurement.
{"formula": "Rb2Ce2MnSe6", "space_group": "C2/m", "property": "band gap", "method": {"name": "HSE06, without phonons or spin–orbit coupling", "program": "dft", "known_error": "In our tests on eight chalcogenides of divalent manganese, HSE06 missed the measured gap by 0.3 eV on average, and was about 1 eV too narrow in the one oxide."}, "notes": ["The least direct gap is taken within one spin.", "HSE06 can hold up moments and open a false gap in a compound that is really a metal, as many with one d electron or a mixed valence are.", "Coordinates of k are in the reciprocal axes of the conventional cell.", "The remaining notes are on the crystal's structure and ground state.", "r²SCAN leaves the 4f electron of trivalent Ce at the Fermi level, which can make an insulator a metal. A partly filled 4f shell has several states in r²SCAN, and a calculation can end in one that is up to 0.1 eV per atom above the lowest.", "r²SCAN+rVV10 can choose the wrong magnetic order, or give one to a crystal that really has none."], "caution": "The crystal's structure or ground state is in some doubt; see the notes after the results.", "structure": {"cell": {"a": 7.137, "b": 12.295, "c": 8.38, "beta": 106.5}, "sites": [["Rb", "4g", 0, 0.1672, 0], ["Ce", "4h", 0, 0.3333, 0.5], ["Mn", "2c", 0, 0, 0.5], ["Se", "4i", 0.2576, 0, 0.3112], ["Se", "8j", 0.227, 0.1619, 0.6912]], "relaxed_in": "r²SCAN+rVV10", "starting_structure": "a calculated one from the Alexandria database"}, "values": {"band_gap_eV": 1.41, "gap_type": "indirect, but nearly direct", "valence_top_at": "Γ", "conduction_bottom_at": "zone-boundary point k = (0, 0, 0.5)", "least_direct_gap_eV": 1.43, "least_direct_gap_at": "Γ"}, "ground_state": {"method": "r²SCAN+rVV10", "program": "dft", "energy_above_hull_meV_per_atom": 86, "band_gap_eV": 0.59, "magnetic_order": "ferromagnetic", "kind_of_order_is_decided_in_this_method": false}, "notes_on_the_results": {"notes": ["Both edges belong to the majority spin.", "The remaining notes are on the crystal's structure and ground state.", "The magnetic order is undecided, since the lowest states are too close to rank with confidence.", "Its Ce comes out tetravalent, with no moment, which is doubtful in a compound without N, O, F or Cl: in our tests Ce was trivalent in all 30 such compounds that had a gap and a measured structure, though most of their formulas ask for that. So the real crystal, if it exists, may have moments on Ce, and then a narrower gap or none, whatever the method's usual error."]}, "run_times": {"this_property": ["HSE06 single point with band energies (11 atoms, 3×3×3 k-mesh, bands at 6 k-points, spin-polarised): 9.8 min on 16 vCPUs (Intel Xeon)."]}}